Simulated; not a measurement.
{"formula": "NaLiNH", "space_group": "Pnma", "property": "relaxed structure and formation energy", "method": {"name": "r²SCAN", "program": "dft", "known_error": "On compounds other than oxides and halides in our tests, it missed measured formation enthalpies by 0.06 eV per atom and volumes by 1.6% on average. Its competing phases and elements may have used any of our builds. Put on one zero, their energies agreed within 0.13 meV per atom in nine of ten, but about one magnetic run in fifty ended in another state."}, "notes": ["A learned potential took the relaxation's first steps, and DFT finished it. No distortion of lower symmetry was looked for, except any that an order of spins or orbitals brings, so the crystal may be unstable against one.", "The hull is built from a list of measured and predicted phases of these elements, in the same method. Most of those were relaxed by a learned potential and then loosely by DFT, which in a few left the potential's cell as it was.", "The formation energy leaves out zero-point energy, which matters with so much hydrogen, and in our tests those of compounds rich in N–H bonds lay 0.06 to 0.19 eV per atom below their measured enthalpies.", "The formation energy is relative to bcc Na, bcc Li, N₂ molecules and H₂ molecules.", "Our list of phases has no other structure of this formula, so none was compared.", "The gap in r²SCAN is typically 20 to 30% too narrow, by our tests."], "structure": {"cell": {"a": 8.837, "b": 3.792, "c": 5.408}, "sites": [["Na", "4c", 0.1816, 0.25, 0.0476], ["Li", "4c", 0.0368, 0.25, 0.5966], ["N", "4c", 0.4311, 0.25, 0.2224], ["H", "4c", 0.4281, 0.25, 0.4117]], "relaxed_in": "r²SCAN", "before_relaxation": {"source": "a calculated one, made by putting other elements into a structure from the Materials Project or the Crystallography Open Database and relaxing it with the learned potential PET-OMat", "space_group": "Pnma", "cell": {"a": 8.965, "b": 3.842, "c": 5.499}, "sites": [["Na", "4c", 0.1825, 0.25, 0.0613], ["Li", "4c", 0.0343, 0.25, 0.5993], ["N", "4c", 0.4326, 0.25, 0.2181], ["H", "4c", 0.4248, 0.25, 0.4056]]}}, "values": {"formation_energy_eV_per_atom": -0.413, "energy_above_hull_meV_per_atom": 0, "cohesive_energy_eV_per_atom": 2.86, "band_gap_eV": 1.57, "gap_is_direct": true, "least_direct_gap_eV": 1.57, "density_g_per_cm3": 1.65, "volume_Å3_per_atom": 11.33, "magnetic_order": "none", "dimensions_of_bonding": 3, "is_polar": false, "nearest_neighbours_Å": {"N–H": 1.02, "Li–N": 1.96, "Na–N": 2.4}, "neighbours": {"Na": "4 N (1 at 2.40, 1 at 2.54 and 2 at 2.77 Å) [NaN₄, with angles of 86, 90, 125 and 127°]", "Li": "3 N (1 at 1.96 and 2 at 2.03 Å) [distorted LiN₃ trigonal plane]", "N": "1 H at 1.02 Å, 3 Li (1 at 1.96 and 2 at 2.03 Å) and 4 Na (1 at 2.40, 1 at 2.54 and 2 at 2.77 Å)", "H": "1 N at 1.02 Å, facing 2 N at 3.01 Å (N–H···N 130°, beyond van der Waals contact)"}, "shortest_distances_of_other_pairs_Å": {"Li–Li": 2.26, "Na–Li": 2.75, "Na–Na": 3.52}, "lowest_mixture_of_other_formulas": [{"formula": "Li2NH", "space_group": "Pnma", "share_of_atoms": 0.5, "formation_energy_eV_per_atom": -0.582, "structure_is_from": "the Materials Project"}, {"formula": "NaNH2", "space_group": "Fddd", "share_of_atoms": 0.25, "formation_energy_eV_per_atom": -0.415, "structure_is_from": "the Materials Project"}, {"formula": "Na", "share_of_atoms": 0.156}, {"formula": "NaN2", "space_group": "P4/mmm", "share_of_atoms": 0.094, "formation_energy_eV_per_atom": -0.142, "structure_is_from": "OQMD"}], "energy_above_that_mixture_meV_per_atom": -4}, "notes_on_the_results": {"notes": ["Through its 4 N, Na shares edges with 2 Na and 1 Li, and corners with 8 Na (Na–N–Na 85 to 174°) and 10 Li. Through its 3 N, Li shares edges with 1 Na and 2 Li, and corners with 10 Na and 2 Li (Li–N–Li 138°).", "No moments survive from a start with parallel spins.", "The band gap is direct, at Γ."]}, "run_times": {"relaxation_and_ground_state": ["The learned potential PET-MAD, first guess at the structure, which DFT may not use (16 atoms): 11 s on 4 vCPUs (AMD EPYC).", "r²SCAN single point, 2 runs (16 atoms): 12 s (48 k-points, spin-polarised) and 13 s (210 k-points) on 4 vCPUs (Intel Xeon).", "r²SCAN relaxation (16 atoms, 48 k-points, 6 steps): 12 s on 4 vCPUs (Intel Xeon).", "r²SCAN single point with band energies (16 atoms, 48 k-points, bands at 84 k-points): 5 s on 16 vCPUs (Intel Xeon).", "r²SCAN single point with band energies (16 atoms, 48 k-points, bands at 4 k-points): 8 s on 4 vCPUs (Intel Xeon).", "Together these used 5.1 vCPU-minutes."]}}